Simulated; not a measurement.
{"property": "binding energies and charge levels of a defect pair", "host": "monoclinic ZrO₂", "formula": "ZrO2", "space_group": "P2_1/c", "defect": "F on a site of O next to Hf on a site of Zr", "symbol": "F_O–Hf_Zr", "method": "The defects' values and the gaps are calculated by DFT, and not measured. The main ones are the hybrid HSE06's, with PBE0's and r²SCAN's beside them where those were obtained. The program is the DFT code, a plane-wave PAW code, at 420 eV, with one mean-value k-point in each supercell. In every functional the cell is held at r²SCAN's lattice, and the host's sites and the distances between them are r²SCAN's. At each charge r²SCAN relaxed many starts in the small cell (sites, bonds made or broken, spins and random moves), and the best of those in the main cell. HSE06 then relaxed the best few at the charges that might be stable, with further starts where a carrier might settle on one atom. PBE0, whose gap is wider, relaxed HSE06's lowest states again. Charged cells have Kumagai and Oba's correction (Phys. Rev. B 89, 195205), by our own code, with the static permittivity. Band edges are the perfect crystal's in the same functional, a hybrid's from a coarse mesh plus r²SCAN's change to a fine one, and they aren't shifted to the measured gap. As a check of the size, r²SCAN's lowest structures were relaxed again in the large cell. There is no spin–orbit coupling, dispersion term or vibrational energy. Each run's spin is collinear and fixed. Open shells with no net spin were tried only on dangling bonds in a covalent crystal, or where some moments had turned over by themselves. Holes on separate anions were mostly tried only with parallel spins, so their net spin is undecided.", "known_error": "Against 60 measured levels of pairs, most of them in Si and none a deep one in an oxide, this method's HSE06 missed by 0.09 eV on average and by at most 0.42, so close levels or spins may be in the wrong order, and 14 of the 60 came out metastable or at or beyond a band's edge. Against 18 measured binding energies HSE06 missed by 0.21 eV on average and by at most 0.74, nearly always binding too strongly. Other functionals' values weren't checked against measurements. Levels in wide-gap oxides and nitrides are probably less sure, since they move with the share of exact exchange. The large cell moved about 95% of r²SCAN's levels and bindings by 0.09 eV or less, though it tends to move a layered host's further. Searching 61 defects again, with three times the random moves, found a lower state in HSE06 for 5 of them, by 0.2 to 0.5 eV, and at 7 of 183 stable charges.", "definitions": "The two parts are nearest neighbours of their kinds of site, and an interstitial lies beside its partner or on an atom beside it. A binding energy is the separate parts' energy less the pair's, so it's positive where they attract. At a fixed charge the parts share it in the cheapest way that their counted states allow, which may leave a hole (h⁺) or an electron (e⁻) to the crystal. At a given Fermi level each has its own stable charge, and electrons come and go at that level. A neutral defect is the lowest of its neutral state and its charged ones with their carriers given to the crystal, at the band's edge or self-trapped. Each charge has the lowest sites, shape and spin that were found for it, so a level may join states on unlike sites. Levels are thermodynamic. Stable charges, structures and unlabelled values are HSE06's. A level at or just beyond an edge is of a localised state, and may lie inside the real gap, above all where HSE06's is too narrow. Another functional's values are for the same charges, from its own valence band, and may lie outside its own gap. They're left out where no such state was obtained in it, or its lowest isn't counted. A state isn't counted if a carrier has over 30% of its weight spread on the far half of the atoms, so shallow, hydrogen-like levels are missing, and such a donor or acceptor shows as charged across the gap. Nor is one in which the host breaks down at an extreme charge, by joining its anions with more holes than the parts bring or by further atoms leaving their sites, though most that have a milder charge's shape do count, as do most pairs with v_O at +2. Such states weren't searched in full. A state's energy is its cell's less the perfect cell's, with its electrons exchanged at the valence band's top and no reservoir for its atoms. Its nearest atoms are in Å from its middle. An atom's moment is the spin in its share of the cell, which can be a neighbour's dangling bond's. A small v is a vacancy.", "band_gap_eV": {"HSE06": 5.21, "PBE0": 5.97, "r2SCAN": 4.16}, "binding_energies": {"at_fixed_charge": [{"reaction": "F_O(+1) + Hf_Zr(0) → F_O–Hf_Zr(+1)", "binding_eV": {"HSE06": 0.0, "PBE0": 0.0, "r2SCAN": 0.0, "r2SCAN_in_the_large_cell": 0.0}}, {"reaction": "F_O(0) + Hf_Zr(0) → F_O–Hf_Zr(0)", "binding_eV": {"HSE06": -0.02, "PBE0": -0.02}}], "by_fermi_level_in_HSE06": [{"fermi_level": "the host's own trapped hole's", "reaction": "F_O(+1) + Hf_Zr(0) → F_O–Hf_Zr(+1)", "binding_eV": {"HSE06": 0.0}}, {"fermi_level": "mid-gap", "reaction": "F_O(+1) + Hf_Zr(0) → F_O–Hf_Zr(+1)", "binding_eV": {"HSE06": 0.0}}, {"fermi_level": "the conduction band's bottom", "reaction": "F_O(0) + Hf_Zr(0) → F_O–Hf_Zr(0)", "binding_eV": {"HSE06": -0.02}}], "between_neutral_defects_in_HSE06": {"binding_eV": {"HSE06": -0.02}, "with_their_carriers_in_the_crystal": []}, "further_apart_in_r2SCAN": {"charge": 1, "about": "Some pairings beyond nearest neighbours, on the nearest pair's kinds of site, each relaxed once at its spin, with no search. A negative energy means that it's bound more strongly.", "pairings": [{"sites_apart_Å": 3.61, "energy_above_the_nearest_pair_eV": {"r2SCAN": 0.01}}, {"sites_apart_Å": 3.75, "energy_above_the_nearest_pair_eV": {"r2SCAN": 0.0}}, {"sites_apart_Å": 3.96, "energy_above_the_nearest_pair_eV": {"r2SCAN": 0.0}}, {"sites_apart_Å": 4.31, "energy_above_the_nearest_pair_eV": {"r2SCAN": 0.0}}, {"sites_apart_Å": 4.57, "energy_above_the_nearest_pair_eV": {"r2SCAN": 0.0}}, {"sites_apart_Å": 4.81, "energy_above_the_nearest_pair_eV": {"r2SCAN": 0.0}}, {"sites_apart_Å": 4.91, "energy_above_the_nearest_pair_eV": {"r2SCAN": -0.01}}, {"sites_apart_Å": 5.02, "energy_above_the_nearest_pair_eV": {"r2SCAN": 0.0}}]}}, "stable_charges_in_HSE06": [1, 0], "charge_transition_levels": [{"transition": "(+1/0)", "above_valence_band_eV": {"HSE06": 5.09, "PBE0": 5.5}, "below_conduction_band_in_HSE06_eV": 0.12}], "parts_alone": {"F_O": {"stable_charges_in_HSE06": [1, 0], "charge_transition_levels": [{"transition": "(+1/0)", "above_valence_band_eV": {"HSE06": 5.07, "PBE0": 5.48}, "below_conduction_band_in_HSE06_eV": 0.14}]}, "Hf_Zr": {"stable_charges_in_HSE06": [0], "charge_transition_levels": []}}, "states": [{"method": "HSE06", "charge": 1, "stable_for_fermi_levels_eV": [0.0, 5.09], "net_spin_μB": 0, "structure": "One Hf lies on a 7-fold site of Zr, with 6 O at 2.04 to 2.24 Å and 1 F at 2.16 Å. One F lies on a 3-fold site of O, with 1 Hf at 2.16 Å, 2 Zr at 2.21 to 2.31 Å and 6 O at 2.50 to 2.80 Å. Those two atoms are 2.16 Å apart.", "energy_eV": {"HSE06": -11780.082}, "of_which_Kumagai_Oba_correction_eV": 0.141, "nearest_atoms": ["Hf -0.89 -0.60 -0.13", "F 0.89 0.60 0.13", "O 0.43 -1.98 -0.86", "O -2.35 -1.67 0.85", "O -1.44 0.93 -1.51", "O 0.00 -1.19 1.73", "O -1.92 -1.59 -1.76", "Zr 2.23 2.19 -0.61", "O -1.86 1.00 1.10", "Zr 1.74 -0.14 2.15", "O 3.17 1.04 1.07", "O 1.38 1.39 -2.41", "O 0.53 1.39 2.78", "O 0.45 3.17 -0.84"]}, {"method": "HSE06", "charge": 0, "stable_for_fermi_levels_eV": [5.09, 5.21], "net_spin_μB": 1, "structure": "One Hf lies on a 7-fold site of Zr, with 6 O at 2.04 to 2.24 Å and 1 F at 2.13 Å. One F lies on a 3-fold site of O, with 1 Hf at 2.13 Å, 2 Zr at 2.22 to 2.29 Å and 8 O at 2.52 to 2.87 Å. Those two atoms are 2.13 Å apart. Its largest moments, in μB, are 0.40 on Zr.", "energy_eV": {"HSE06": -11774.992}, "of_which_Kumagai_Oba_correction_eV": 0, "nearest_atoms": ["Hf -0.86 -0.61 -0.16", "F 0.86 0.61 0.16", "O 0.46 -1.98 -0.89", "O -2.32 -1.68 0.82", "O -1.41 0.91 -1.55", "O 0.03 -1.20 1.71", "O -1.89 -1.60 -1.79", "Zr 2.28 2.10 -0.67", "O -1.84 0.99 1.07", "Zr 1.77 -0.15 2.12", "O 3.23 1.02 1.07", "O 0.56 1.38 2.76", "O 0.45 3.16 -0.88", "O 1.43 1.40 -2.48"], "next_state_found": {"method": "HSE06", "higher_by_eV": {"HSE06": 0.06}, "net_spin_μB": 1, "structure": "One Hf lies on a 7-fold site of Zr, with 6 O at 2.04 to 2.24 Å and 1 F at 2.15 Å. One F lies on a 3-fold site of O, with 1 Hf at 2.15 Å, 2 Zr at 2.20 to 2.34 Å and 6 O at 2.51 to 2.81 Å. Those two atoms are 2.15 Å apart. Its largest moments, in μB, are 0.22 on Zr and 0.21 on Zr."}}, {"method": "HSE06", "charge": -1, "stable_for_fermi_levels_eV": null, "net_spin_μB": 0, "structure": "One Hf lies on a 7-fold site of Zr, with 6 O at 2.02 to 2.33 Å. One F lies between the sites, with 3 Zr at 2.20 to 2.34 Å and 5 O at 2.34 to 2.72 Å. A 3-fold site of O is empty, 2.22 Å from the Hf and 1.43 Å from the F. Those two atoms are 3.25 Å apart.", "energy_eV": {"HSE06": -11769.133}, "of_which_Kumagai_Oba_correction_eV": 0.001}, {"method": "HSE06", "charge": -2, "stable_for_fermi_levels_eV": null, "net_spin_μB": 1, "structure": "One F lies between the sites, with 2 Zr at 2.09 to 2.35 Å, 6 O at 2.39 to 2.67 Å and 1 Hf at 2.46 Å. One Hf lies on a 7-fold site of Zr, with 6 O at 2.04 to 2.31 Å and 1 F at 2.46 Å. A 4-fold site of O is empty, 1.49 Å from the F and 2.19 Å from the Hf. Those two atoms are 2.46 Å apart. Its largest moments, in μB, are 0.23 on Zr, 0.18 on Zr and 0.16 on Zr.", "energy_eV": {"HSE06": -11763.931}, "of_which_Kumagai_Oba_correction_eV": 0.154}, {"method": "HSE06", "charge": -3, "stable_for_fermi_levels_eV": null, "net_spin_μB": 0, "structure": "One F lies between the sites, with 2 Zr at 2.09 to 2.39 Å, 1 Hf at 2.35 Å and 6 O at 2.37 to 2.72 Å. One Hf lies on a 7-fold site of Zr, with 6 O at 2.05 to 2.34 Å and 1 F at 2.35 Å. A 4-fold site of O is empty, 1.52 Å from the F and 2.13 Å from the Hf. Those two atoms are 2.35 Å apart.", "energy_eV": {"HSE06": -11758.529}, "of_which_Kumagai_Oba_correction_eV": 0.447}], "search": {"charges_tried": [-5, -4, -3, -2, -1, 0, 1], "r2SCAN_relaxations_in_the_small_cell": 438, "r2SCAN_relaxations_in_the_main_cell": 24, "HSE06_relaxations": 12}, "host_crystal": {"lattice": "relaxed in r²SCAN", "primitive_cell_Å": ["5.1540 0.0000 -0.0098", "0.0000 5.2256 0.0000", "-0.8618 0.0000 5.2606"], "atoms_Å": ["Zr 0.9036 0.2201 1.5249", "Zr 3.3885 5.0055 3.7259", "Zr 3.8195 2.8328 1.0956", "Zr 0.4727 2.3927 4.1552", "O -0.1904 3.8812 2.7459", "O 4.4826 1.3444 2.5049", "O 4.0516 1.2684 5.1352", "O 0.2405 3.9572 0.1156", "O 1.6574 0.8734 3.4432", "O 2.6348 4.3522 1.8076", "O 2.2039 3.4861 4.4379", "O 2.0883 1.7394 0.8129"], "static_permittivity_in_r2SCAN_xx_yy_zz": [22.5, 21.0, 16.8], "supercells": {"small": {"atoms": 72, "nearest_image_Å": 9.6}, "main": {"atoms": 144, "nearest_image_Å": 12.5, "matrix": [[-1, -2, -1], [1, -2, 1], [-2, 1, 1]], "k_point": [0.23, -0.23, 0.208]}, "large": {"atoms": 288, "nearest_image_Å": 16}}}, "notes_on_the_results": {"notes_with_values_in_HSE06_unless_they_name_another_method": ["In HSE06 the host traps a hole by itself, 0.17 eV from the band's edge, so a further one that a defect holds no more than 0.05 eV deeper isn't counted."]}, "run_times": ["search of many r²SCAN relaxations, four at a time, in the small cell, 10 runs (72 atoms): 713 to 3,692 s each on 16 vCPUs (AMD EPYC).", "r²SCAN relaxation, in the main cell, 33 runs: 37 to 370 s each on 8 vCPUs (AMD EPYC, Intel Xeon).", "HSE06 band edges, in the primitive cell (12 atoms): 15 s on 32 vCPUs (AMD EPYC).", "r²SCAN band edges, in the primitive cell, 2 runs (12 atoms): 4 to 33 s each on 32 vCPUs (AMD EPYC).", "HSE06 relaxation, in the main cell, 13 runs: 7 to 23 s each on one H100.", "r²SCAN relaxation, in the large cell, 2 runs: 4 to 6 s each on one H100.", "PBE0 relaxation, in the main cell, 3 runs: 5 to 13 s each on one H100.", "PBE0 band edges, in the primitive cell (12 atoms): 13 s on 32 vCPUs (AMD EPYC)."]}